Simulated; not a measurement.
{"formula": "ZrTiCr4", "space_group": "F-43m", "property": "optical response and colour of a metal", "method": {"name": "r²SCAN", "program": "dft", "known_error": "In our tests on 21 metals, its reflectance near 633 nm missed the measured one by 4 percentage points in the median, but by 19 to 28 in copper, TiN and AuAl₂, and in an earlier test by 38 in VN."}, "notes": ["The spectrum is that of independent particles, without local fields or spin–orbit coupling. The free electrons' damping isn't calculated, but taken as 0.1 eV. The transitions between bands are smeared by 0.1 eV, and their lifetimes, which would smooth peaks and dips, are left out.", "A reflectance is a flat surface's at normal incidence, and the colour is that of its mirror reflection in daylight. They and ε are means over polarisations. The film is free-standing and has that mean ε, and the sunlight is AM1.5G. The sphere is far smaller than the wavelength, and a value for a range is a mean over photon energy.", "These are the figures of the magnetic order that is given, and can change much with that order. The plasma energy and colour can be far off if the moments are false. Its magnetic order, with its orbitals, has less symmetry than the structure, and so adds to any difference between polarisations. Domains, or warmth, would average that part out.", "The lowest plasmon is taken as the first energy at which ε₁ rises through zero with an ε₂ under 2, or under 5 if that zero is sharp. The strongest peak of energy loss can lie far higher. Over 8 eV ε₁ often grazes zero, so the plasmon can be many eV wide, and another zero could have counted. Its energy hasn't been tested against measurement.", "The remaining notes are on the crystal's structure and ground state.", "r²SCAN puts the magnetic metals Cr, Fe and Co too low in energy beside many of their compounds, so one that has been made can seem unstable, most of all where that element is among its competing phases.", "r²SCAN can give a metal moments that are too large, or that the real one lacks, and can choose the wrong order."], "caution": "The crystal's structure or ground state is in some doubt; see the notes after the results.", "structure": {"cell": {"a": 7.118}, "sites": [["Zr", "4a", 0, 0, 0], ["Ti", "4c", 0.25, 0.25, 0.25], ["Cr", "16e", 0.6248, 0.6248, 0.6248]], "relaxed_in": "r²SCAN", "starting_structure": "a calculated one from the Alexandria database"}, "values": {"unscreened_plasma_energy_of_free_electrons_eV": 1.88, "polarisation_of_plasmon_and_onset": "in the direction in which the crystal conducts best", "lowest_plasmon_eV": 9.48, "interband_onset_eV": null, "reflectance_percent": {"450 nm": 57, "550 nm": 59, "633 nm": 61, "650 nm": 61}, "permittivity_at_633_nm": {"ε1": 0.03, "ε2": 33}, "interband_ε2": {"0.5 eV": 53, "0.75 eV": 57, "1 eV": 50, "1.25 eV": 49, "1.5 eV": 39, "2 eV": 32, "3 eV": 20, "5 eV": 9.5}, "colour_CIELAB": {"L*": 81, "a*": 2, "b*": 2, "C*": 3}, "sunlight_absorbed_by_an_opaque_piece_percent": 39, "daylight_through_a_10_nm_film_percent": 16, "width_of_hyperbolic_range_eV": null, "absorption_of_a_small_sphere_in_water_um2_per_um3": {"400 to 700 nm": 11, "700 to 1350 nm": 3.2}, "mean_interband_ε2_from_800_to_2500_nm": 50}, "ground_state": {"method": "r²SCAN", "program": "dft", "energy_above_hull_meV_per_atom": 142, "magnetic_order": "antiferromagnetic"}, "notes_on_the_results": {"notes": ["The free electrons' plasma energy is 1.88 eV (2.3 along c, 1.7 along a and 1.6 along b). The plasmon is given for light polarised in the direction in which the crystal conducts best. That polarisation's ε₁ first rises through zero at 0.51 eV, but with an ε₂ of 60 that is too damped to count as a plasmon. The lowest zero that is sharp, or has little loss, is the plasmon at 9.48 eV.", "For light polarised in the direction in which the crystal conducts best, the ε₂ of the transitions between bands is already over 1 at 0.3 eV, the lowest energy that is looked at, so no onset is given. A clear window, in which it stays under 1 just above the plasmon, is looked for only where the plasmon lies under 5 eV.", "At 633 nm, by axis, ε is −1.5 + 33i along a, 0.05 + 30i along c and 1.6 + 35i along b. Depending on the polarisation, the reflectance runs from 60 to 62%, a contrast of 2 points.", "The absorption of a small sphere of it in water has no strong, clear peak between 0.5 and 5 eV, but rises to 50 μm² per μm³ by 5 eV. The sphere's plasmon needs ε₁ near −3.5 and a small ε₂.", "From 2.34 eV to 2.58 eV, ε₁ is negative for one polarisation and positive for another, and that is the widest of several such stretches. But to count as hyperbolic it has to be larger in size than ε₂ in both, and no such range is 0.05 eV wide. Within that stretch it comes nearest at 2.44 eV, where ε is −1.3 + 25i along b and 0.85 + 25i along a.", "The order of its spins splits polarisations that the structure makes alike, so its contrast between polarisations and any hyperbolic range may owe something to that order, and aren't given as values.", "The remaining notes are on the crystal's structure and ground state.", "In its magnetic order, a distortion strains the crystal by up to 2.7% and shifts atoms by up to 0.02 Å, which is averaged out in the structure that is given."]}, "run_times": {"this_property": ["r²SCAN single point with independent-particle optics (12 atoms, 500 k-points, 197 bands, k·p interpolation between the k-points, spin-polarised): 2.7 min on 16 vCPUs (AMD EPYC)."]}}